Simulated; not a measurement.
{"formula": "Ca2MgGa3Al4", "space_group": "P-4m2", "property": "optical response and colour of a metal", "method": {"name": "r²SCAN", "program": "dft", "known_error": "In our tests on 21 metals, its reflectance near 633 nm missed the measured one by 4 percentage points in the median, but by 19 to 28 in copper, TiN and AuAl₂, and in an earlier test by 38 in VN."}, "notes": ["The spectrum is that of independent particles, without local fields or spin–orbit coupling. The free electrons' damping isn't calculated, but taken as 0.1 eV. The transitions between bands are smeared by 0.1 eV, and their lifetimes, which would smooth peaks and dips, are left out.", "A reflectance is a flat surface's at normal incidence, and the colour is that of its mirror reflection in daylight. They and ε are means over polarisations. The film is free-standing and has that mean ε, and the sunlight is AM1.5G. The sphere is far smaller than the wavelength, and a value for a range is a mean over photon energy.", "The lowest plasmon is taken as the first energy at which ε₁ rises through zero with an ε₂ under 2, or under 5 if that zero is sharp. The strongest peak of energy loss can lie far higher. Over 8 eV ε₁ often grazes zero, so the plasmon can be many eV wide, and another zero could have counted. Its energy hasn't been tested against measurement."], "values": {"unscreened_plasma_energy_of_free_electrons_eV": 3.88, "least_unscreened_plasma_energy_over_polarisations_eV": 1.93, "polarisation_of_plasmon_and_onset": "across c", "lowest_plasmon_eV": 13.32, "interband_onset_eV": null, "reflectance_percent": {"450 nm": 62, "550 nm": 59, "633 nm": 59, "650 nm": 58}, "permittivity_at_633_nm": {"ε1": 7.4, "ε2": 33}, "interband_ε2": {"0.5 eV": 33, "0.75 eV": 33, "1 eV": 30, "1.25 eV": 17, "1.5 eV": 25, "2 eV": 33, "3 eV": 25, "5 eV": 4.9}, "colour_CIELAB": {"L*": 81, "a*": 1, "b*": -2, "C*": 2}, "sunlight_absorbed_by_an_opaque_piece_percent": 41, "daylight_through_a_10_nm_film_percent": 14, "width_of_hyperbolic_range_eV": 0.28, "absorption_of_a_small_sphere_in_water_um2_per_um3": {"400 to 700 nm": 9.0, "700 to 1350 nm": 4.9}, "mean_interband_ε2_from_800_to_2500_nm": 27}, "structure": {"cell": {"a": 4.281, "c": 11.255}, "sites": [["Ca", "2g", 0, 0.5, 0.2578], ["Mg", "1a", 0, 0, 0], ["Ga", "1b", 0.5, 0.5, 0], ["Ga", "2g", 0, 0.5, 0.6342], ["Al", "1c", 0.5, 0.5, 0.5], ["Al", "1d", 0, 0, 0.5], ["Al", "2g", 0, 0.5, 0.8555]], "relaxed_in": "r²SCAN", "starting_structure": "a calculated one from the Alexandria database"}, "ground_state": {"method": "r²SCAN", "program": "dft", "energy_above_hull_meV_per_atom": 44, "magnetic_order": "none"}, "notes_on_the_results": {"notes": ["The free electrons' plasma energy is 3.88 eV (4.6 across c and 1.9 along c). The plasmon is given for light polarised across c, where the crystal conducts best. That polarisation's ε₁ first rises through zero at 1.22 eV, but with an ε₂ of 14 that is too damped to count as a plasmon. The lowest zero that is sharp, or has little loss, is the plasmon at 13.32 eV.", "Up to 8 eV, the mean ε₂ of the transitions between bands has a local peak of 33 at 2.0 eV. For light polarised across c, the ε₂ of the transitions between bands is already over 1 at 0.3 eV, the lowest energy that is looked at, so no onset is given. A clear window, in which it stays under 1 just above the plasmon, is looked for only where the plasmon lies under 5 eV.", "At 633 nm, depending on the polarisation, it reflects 57% across c and 62% along c, a contrast of 4 points by the unrounded values.", "Between 0.5 and 5 eV, a small sphere of it in water absorbs with its most prominent peak at 1.20 eV, where its cross-section for each volume is 7.0 μm² per μm³ and ε is −1.4 + 14i for the polarisation that absorbs most. By 5 eV that cross-section has risen further, to 78. The sphere's plasmon needs ε₁ near −3.5 and a small ε₂.", "From 0.33 eV to 0.61 eV the crystal is hyperbolic: ε₁ is negative for one polarisation and positive for another, and in both larger in size than ε₂. The loss matters least at 0.35 eV, where ε is −125 + 95i across c and 24 + 17i along c. Its lower end is set by the positive ε₁, and just beyond it ε is 18 + 19i along c. Its upper end is set by the negative ε₁, and just beyond it ε is −38 + 38i across c."]}, "run_times": {"this_property": ["r²SCAN single point with independent-particle optics (10 atoms, 294 k-points, 147-point k-mesh for the optics, 113 bands, k·p interpolation between the k-points): 74 s on 4 vCPUs (AMD EPYC)."]}}